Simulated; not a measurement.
{"property": "binding of a point defect to a dislocation", "host": "SiC", "host_structure": "4H", "dislocation": "basal 30° Shockley partial", "burgers_vector": "1/3⟨1-100⟩, 1.78 Å long", "line": "⟨11-20⟩", "glide_plane": "(0001)", "core": "Si core", "form": "glide set, with its core atoms paired along the line", "defect": "Si vacancy", "series": ["Substitutes for Si, and its vacancy, at the basal 30° Shockley partial (Si core) in 4H-SiC, by defect", "Si vacancy at the dislocations of 4H-SiC, by dislocation"], "definition": "The defect's energy in the perfect crystal less that at its best place found at the core, each over the same cell without it, so that a positive value means attraction. The defect is defined by the atoms added and removed, and may take any shape. The main value has the Fermi level at the middle of each method's own gap, and on each side the charge that HSE06 makes stable there, among those found. The cores' own bands keep their filling.", "cell": "A periodic cell of 896 atoms, 12.3 Å long along the line, has two straight dislocations of opposite sign, joined by a ribbon of single Shockley stacking fault. Each lies 17 Å from the nearest other, and the cell was strained to cancel its mean stress, except along the line. The two cores are chemically unlike. One dislocation takes the defect.", "method": "Plane-wave PAW DFT in our DFT code, at 0 K, with no vibrations or spin–orbit coupling. Every run has a cutoff of 330 eV (the middle of its fade, and below the program's default for many elements) and Gaussian smearing of 0.01 eV. r²SCAN relaxed the structures, at its own lattice. The values in HSE06 and a dielectric-dependent r²SCAN hybrid (15.1% exact exchange, which is 1/ε∞ in r²SCAN) are single points on those. Each supercell's energy follows our DFT code's search for lower electronic states, magnetic ones included. The reference is a perfect supercell of 896 atoms with the same length along the line. Forces are under 0.02 eV/Å, at the k-point (¼, ¼, ¼). Charged cells have Kumagai and Oba's correction, with r²SCAN's static permittivity (a mean of 10.0), and the two cells are aligned by the potential at the atoms farthest from the cores. A charge counts only where our own test finds its carriers bound to the defect, and not spread through the cell or along a core. A carrier that only a hybrid's own relaxation would trap is missed.", "search": "At the core the learned potential PET-MAD made 62 relaxations, from unlike sites and from random leaps. At each charge of the main search another learned potential relaxed 41 starts. In 140 more in all, a neighbour had filled the vacancy. DFT relaxed 23 structures: the lowest of those and some sites picked for their strain or bonding, and at other charges its own lowest and some with a bond opened. The perfect crystal was searched likewise, with 20 in DFT.", "known_errors": "This kind of calculation missed its small check against measurements. In Si, r²SCAN binds neutral O 44% and neutral B 90% more strongly than measured, and neutral Au 53% more weakly, though measurements average over sites. A weaker check of sites, mostly against images of nitride alloys, passed with 9 of 10: in eight cases in GaN, AlN and diamond (four from one experiment) r²SCAN puts the solute on the observed side of the core, as its size alone would, and in GaN it picks the dislocation that gathers more Al, but not the one that gathers more Mg. Binding energies in other hosts, and the charge levels, are unchecked. In 15 repeats, a cell with 1.8 times the atoms changed r²SCAN's binding by 0.025 eV (3%) on average, and by up to 0.08 eV (20%) for a charged dopant in GaAs. In 5, a longer line changed it by 0.016 eV (1%) on average. In 29 random cases, two searches from different seeds, one twice as wide and neither with exchanges of atoms, gave main values within 0.05 eV in 25. For a vacancy and an interstitial in SiC they differed by 0.6 and 0.7 eV (19 and 66%). In 6 cases the energy at some charge differed by over 0.1 eV, so the other charges and the levels are less sure. On 67 bindings in 14 semiconductors, r²SCAN in VASP differed by 0.024 eV (2%) on average, and at most by 0.18 eV (43%), for Cu in InP. That leaves out five in which VASP ended in another spin state, and those in which it gave no value. In 58 tests of r²SCAN, PBEsol and RPBE on small cells, these settings gave forces within 0.5% of those at 600 eV with the default cores.", "charge": {"at_the_core": 1, "in_the_perfect_crystal": 1}, "binding_energy_eV": {"r²SCAN": 2.25, "HSE06": 2.2, "dielectric-dependent r²SCAN hybrid": 2.32}, "by_charge": {"+2": {"r²SCAN at the core": "3 Si at 1.85–2.06 Å from the defect's middle, 0.0 μB", "r²SCAN in the perfect crystal": "3 Si + 1 C at 1.92–2.37 Å from the defect's middle, 0.0 μB", "binding_eV": {"r²SCAN": 2.04, "HSE06": 1.98}}, "+1": {"r²SCAN at the core": "3 Si at 1.83–2.05 Å from the defect's middle, 1.0 μB", "r²SCAN in the perfect crystal": "3 Si + 1 C at 1.90–2.35 Å from the defect's middle, 1.0 μB", "binding_eV": {"r²SCAN": 2.25, "HSE06": 2.2}}, "0": {"r²SCAN at the core": "3 C at 1.69–2.09 Å from the defect's middle, 0.0 μB", "r²SCAN in the perfect crystal": "3 Si at 1.78–1.95 Å from the defect's middle, 2.0 μB", "binding_eV": {"r²SCAN": 2.88}}, "−1": {"r²SCAN at the core": "3 C at 1.69–2.03 Å from the defect's middle, 1.0 μB", "r²SCAN in the perfect crystal": "4 C at 2.04–2.05 Å from the defect's middle, 3.0 μB", "binding_eV": {"r²SCAN": 2.68, "HSE06": 2.8}}, "−2": {"r²SCAN at the core": "3 C at 1.68–2.07 Å from the defect's middle, 0.0 μB", "r²SCAN in the perfect crystal": "4 C at 2.04–2.07 Å from the defect's middle, 2.0 μB", "binding_eV": {"r²SCAN": 2.7, "HSE06": 2.9}}, "−3": {"r²SCAN at the core": "not calculated", "r²SCAN in the perfect crystal": "4 C at 2.06–2.08 Å from the defect's middle, 1.0 μB"}}, "charge_levels": {"about": "Transitions between the charges that count, in eV above the perfect crystal's valence edge, so with no shallow, hydrogen-like ones. HSE06 has only the charges that r²SCAN makes stable in or near its gap, at the core or in the crystal. The core's are given only within the window in which the clean core stays neutral, as judged by the clean array's bands and by opening a bond to trap two carriers.", "r²SCAN": {"crystal's_gap": 2.61, "in_the_perfect_crystal": {"+2/+1": 0.93, "+1/−1": 1.42, "−1/−2": 2.01, "−2/−3": 2.33}, "window": [0.44, 2.44], "at_the_core": {"+2/+1": 0.71, "+1/0": 1.11, "0/−1": 1.3, "−1/−2": 1.99}, "binding_eV_with_the_Fermi_level_at_the_window's_ends": [2.04, 2.59]}, "HSE06": {"crystal's_gap": 3.14, "in_the_perfect_crystal": {"+2/+1": 1.31, "+1/−1": 2.05, "−1/−2": 2.41, "−2/−3": 2.68}, "window": [0.72, 2.96], "at_the_core": {"+2/+1": 1.09, "+1/−1": 1.75, "−1/−2": 2.31}, "binding_eV_with_the_Fermi_level_at_the_window's_ends": [1.98, 2.62]}}, "structures_in_r²SCAN": {"about": "Of the main states. Atoms are given in Å from the middle of the defect, with z along the line, and at the core y normal to (0001). The crystal's nearest neighbours are 1.89 Å apart.", "clean_core": {"period_ang": 6.16, "in_6.16_ang_of_line": {"rings_of_3_4_5_or_7_atoms": {"5": 3}, "atoms_without_their_four_usual_neighbours": {"Si bonded to 3 C and 1 Si": 2}}, "shortest_and_longest_bonds_ang": {"Si–C": [1.83, 1.99], "Si–Si": [2.36, 2.36]}, "least_and_greatest_bond_angle_deg": [91, 124]}, "at_the_core": {"ang_from_the_core's_middle": 1.7, "side": "level with its middle", "nearest_atoms": "3 Si at 1.83–2.05 Å from the defect's middle", "moment_added_to_the_cell_muB": 1.0, "charge_correction_eV": 0.07, "shape": "An atom of the other element has filled the vacancy, which leaves an antisite and a vacancy of that element.", "atoms": ["Si 0.96 0.46 -1.48", "Si -0.08 -1.86 -0.43", "Si 1.00 0.71 1.64", "C -1.89 1.02 1.00", "C 0.76 -2.47 1.18", "C 1.01 2.39 -1.34", "C -1.63 2.43 0.42", "C 2.68 -0.02 1.44", "C 0.04 0.00 3.04", "C 0.10 -0.07 -3.06", "C -3.05 0.14 0.60", "C -1.93 -2.39 -0.64", "C 2.74 -0.07 -1.60", "C 1.04 2.54 1.69", "C 0.81 -2.58 -1.90", "Si -0.12 -1.88 2.74", "Si -0.73 3.06 -1.21"]}, "in_the_perfect_crystal": {"nearest_atoms": "3 Si + 1 C at 1.90–2.35 Å from the defect's middle", "moment_added_to_the_cell_muB": 1.0, "charge_correction_eV": 0.08, "shape": "An atom of the other element has filled the vacancy, which leaves an antisite and a vacancy of that element.", "atoms": ["Si 1.77 0.69 0.00", "Si -0.89 0.69 1.54", "Si -0.89 0.69 -1.55", "C 0.00 -2.35 0.00", "C 1.56 -2.54 0.00", "C -0.78 -2.53 -1.36", "C -0.78 -2.53 1.36", "C 2.61 0.00 -1.52", "C 2.61 0.00 1.52", "C -2.62 0.00 1.51", "C -2.62 0.00 -1.51", "C 0.01 0.00 -3.04", "C 0.01 0.00 3.04", "C 1.76 2.54 0.00", "C -0.88 2.54 1.53", "C -0.88 2.54 -1.53"]}}, "run_times": ["r²SCAN relaxation of the host alone in the dipole's cell, with a search for lower electronic states, in our DFT code (896 atoms): 552 s on 32 vCPUs (AMD EPYC).", "a search of a defect's sites and shapes, with the learned potential PET-MAD, 2 runs (896 atoms): 206 to 510 s each on 16 vCPUs (AMD EPYC).", "r²SCAN relaxation of the defect in the dipole's cell, with a search for lower electronic states, in our DFT code, 23 runs (895 atoms): 624 to 7,113 s each on 32 vCPUs (AMD EPYC).", "relaxations with a learned potential, and not DFT, 21 runs (895 atoms): 8 to 22 s each on one shared H100.", "HSE06 single point of the defect in the dipole's cell, with a search for lower electronic states, in our DFT code, 3 runs (895 atoms): 61 to 71 s each on one H100.", "HSE06 single point of the host alone in the dipole's cell, with a search for lower electronic states, in our DFT code (896 atoms): 57 s on one H200.", "HSE06 single point of the defect in the dipole's cell, with a search for lower electronic states, in our DFT code, 2 runs (895 atoms): 57 to 65 s each on one H200.", "r²SCAN relaxation of carriers that the clean core traps, in the dipole's cell, with a search for lower electronic states, in our DFT code, 2 runs (896 atoms): 548 to 551 s each on 32 vCPUs (AMD EPYC).", "HSE06 single point of carriers that the clean core traps, in the dipole's cell, with a search for lower electronic states, in our DFT code (896 atoms): 56 s on one H200.", "dielectric-dependent r²SCAN hybrid single point of the defect in the dipole's cell, with a search for lower electronic states, in our DFT code (895 atoms): 100 s on one H100.", "dielectric-dependent r²SCAN hybrid single point of the host alone in the dipole's cell, with a search for lower electronic states, in our DFT code (896 atoms): 78 s on one H200.", "r²SCAN relaxation of the host alone in the perfect supercell, with a search for lower electronic states, in our DFT code (896 atoms): 455 s on 32 vCPUs (AMD EPYC).", "r²SCAN relaxation of the defect in the perfect supercell, with a search for lower electronic states, in our DFT code, 20 runs (895 atoms): 672 to 6,357 s each on 32 vCPUs (AMD EPYC, Intel Xeon).", "HSE06 single point of the defect in the perfect supercell, with a search for lower electronic states, in our DFT code, 2 runs (895 atoms): 60 to 63 s each on one H100.", "HSE06 single point of the host alone in the perfect supercell, with a search for lower electronic states, in our DFT code (896 atoms): 61 s on one H200.", "HSE06 single point of the defect in the perfect supercell, with a search for lower electronic states, in our DFT code, 3 runs (895 atoms): 65 to 100 s each on one H200.", "dielectric-dependent r²SCAN hybrid single point of the defect in the perfect supercell, with a search for lower electronic states, in our DFT code (895 atoms): 86 s on one H100.", "dielectric-dependent r²SCAN hybrid single point of the host alone in the perfect supercell, with a search for lower electronic states, in our DFT code (896 atoms): 88 s on one H100."]}